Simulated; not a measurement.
{"formula": "PrRh2Si2", "space_group": "I4/mmm", "property": "Bader charges", "method": {"name": "r²SCAN, with Bader's analysis of the density", "program": "our DFT code", "known_error": "In our tests on ten compounds of lanthanides with 4f in the core, our DFT code's charge on the lanthanide was 0.03 to 0.08 e higher than VASP's, and no other element's differed by more."}, "notes": ["A Bader charge is not an oxidation state: in a salt it's usually smaller, and in an alloy it also counts how the atoms share the space.", "Our own script averages the atoms' charges, and gives any maximum of the density on a bond between two like atoms of a non-metal or metalloid to those atoms.", "Electrons between the atoms, as in an electride, count as an atom's unless the density has a maximum there.", "The remaining notes are on the crystal's structure and ground state.", "Pr is calculated as trivalent, with its 4f electrons held in the core, so their moment and levels are left out. Its PAW file is pslibrary's, regenerated with an added f projector that was set by agreement with VASP."], "structure": {"cell": {"a": 4.1, "c": 10.219}, "sites": [["Pr", "2a", 0, 0, 0], ["Rh", "4d", 0, 0.5, 0.25], ["Si", "4e", 0, 0, 0.3728]], "relaxed_in": "r²SCAN", "starting_structure": "a calculated one from the Materials Project"}, "values": {"mean_charges_e": {"Pr": 1.6, "Rh": -0.98, "Si": 0.18}, "mean_basin_volumes_Å3": {"Pr": 18.9, "Rh": 18.8, "Si": 14.7}}, "ground_state": {"method": "r²SCAN", "program": "our DFT code", "energy_above_hull_meV_per_atom": 0, "magnetic_order_without_4f_moments": "none"}, "run_times": {"this_property": ["Our DFT code, r²SCAN single point with Bader charges (5 atoms, 1,125 k-points): 21 s on 4 vCPUs (AMD EPYC)."]}}